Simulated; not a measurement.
{"formula": "BaPbO3", "space_group": "Imma", "property": "Seebeck coefficient against doping and temperature", "of": {"carriers": "electrons"}, "method": {"name": "Boltzmann equation at a constant relaxation time, on r²SCAN's bands with spin–orbit coupling", "program": "The DFT code and BoltzTraP2 26.3.1", "known_error": "In our tests on 18 doped crystals with gaps under 1 eV in r²SCAN, it missed 76 measured coefficients by 24 μV/K in the median, and nine in ten by under 100."}, "notes": ["BoltzTraP2 interpolated the bands from 316 k-points that symmetry leaves distinct, and misses further points near the edges by about 2 meV.", "The undoped values hang on the gap, and the coefficient above all on the assumption that electrons and holes have the same relaxation time.", "Each mass is that of one parabolic band with as many electrons and the same conductivity or Seebeck coefficient. Those are of the electrons alone, and count the undoped crystal's own among them.", "The values without an axis are for grains of all orientations side by side.", "While one sign of carrier conducts, the coefficient depends on how the relaxation time changes with energy, and not on its length. The second set of values has scattering in proportion to the density of states, which in doped crystals missed measurements by more, nearly always falling short, and sometimes had the wrong sign.", "The highest power factor is sought among the dopings of 10¹⁷ to 10²¹ per cm³ that give the coefficient the carriers' own sign, and leave the Fermi level within 0.5 eV of the gap.", "Doping only moves the Fermi level in the static crystal's bands, which is crude at 10²¹ per cm³. Phonon drag and polarons are left out, and whether the crystal can be so doped or so heated isn't calculated."], "caution": "Some of these results are doubtful; see the notes after them.", "structure": {"cell": {"a": 6.047, "b": 8.537, "c": 6.118}, "sites": [["Ba", "4e", 0, 0.25, 0.4953], ["Pb", "4a", 0, 0, 0], ["O", "4e", 0, 0.25, 0.9352], ["O", "8g", 0.25, 0.036, 0.25]], "relaxed_in": "r²SCAN", "starting_structure": "a measured one from the Crystallography Open Database"}, "values": {"net_doping_per_cm3": [1e+18, 1e+19, 1e+20, 1e+21], "seebeck_coefficient_microvolt_per_K": {"300 K": [-386, -220, -71, null], "600 K": [-67, -177, -126, null], "900 K": [-66, -91, -147, null]}, "seebeck_coefficient_with_scattering_by_density_of_states_microvolt_per_K": {"300 K": [-361, -181, -52, null], "600 K": [-264, -233, -100, null], "900 K": [-204, -197, -132, null]}, "seebeck_coefficient_by_axis_microvolt_per_K": {"a": {"300 K": [-371, -219, -70, null], "600 K": [-5, -144, -124, null], "900 K": [-34, -62, -141, null]}, "b": {"300 K": [-408, -224, -74, null], "600 K": [-142, -216, -130, null], "900 K": [-97, -118, -155, null]}, "c": {"300 K": [-385, -217, -69, null], "600 K": [-91, -187, -123, null], "900 K": [-81, -103, -146, null]}}, "conductivity_over_relaxation_time_1e18_per_ohm_m_s": {"300 K": [0.057, 0.55, 5.6, null], "600 K": [0.62, 0.86, 5.7, null], "900 K": [2.6, 2.8, 6.3, null]}, "conductivity_over_relaxation_time_by_axis_1e18_per_ohm_m_s": {"a": {"300 K": [0.067, 0.63, 6.4, null], "600 K": [0.79, 1.0, 6.5, null], "900 K": [3.2, 3.3, 7.1, null]}, "b": {"300 K": [0.045, 0.44, 4.8, null], "600 K": [0.46, 0.69, 5.0, null], "900 K": [2.1, 2.3, 5.5, null]}, "c": {"300 K": [0.059, 0.57, 5.6, null], "600 K": [0.6, 0.85, 5.6, null], "900 K": [2.5, 2.7, 6.1, null]}}, "undoped_seebeck_coefficient_microvolt_per_K": {"300 K": -44, "600 K": -47, "900 K": -64}, "undoped_seebeck_coefficient_with_scattering_by_density_of_states_microvolt_per_K": {"300 K": -446, "600 K": -266, "900 K": -205}, "undoped_seebeck_coefficient_by_axis_microvolt_per_K": {"a": {"300 K": 112, "600 K": 17, "900 K": -31}, "b": {"300 K": -400, "600 K": -126, "900 K": -94}, "c": {"300 K": -72, "600 K": -73, "900 K": -79}}, "undoped_conductivity_over_relaxation_time_1e18_per_ohm_m_s": {"300 K": 0.016, "600 K": 0.6, "900 K": 2.6}, "undoped_conductivity_over_relaxation_time_by_axis_1e18_per_ohm_m_s": {"a": {"300 K": 0.023, "600 K": 0.78, "900 K": 3.2}, "b": {"300 K": 0.0086, "600 K": 0.44, "900 K": 2.1}, "c": {"300 K": 0.016, "600 K": 0.58, "900 K": 2.5}}, "undoped_carriers_of_each_sign_per_cm3": {"300 K": 1.7e+17, "600 K": 7.4e+18, "900 K": 3.4e+19}, "fermi_level_above_the_conduction_band_bottom_eV": {"300 K": [-0.06, 0.01, 0.15, null], "600 K": [-0.06, -0.03, 0.14, null], "900 K": [-0.01, 0.0, 0.12, null]}, "conductivity_mass_in_electron_masses": {"300 K": [0.52, 0.51, 0.5, null], "600 K": [0.51, 0.51, 0.5, null], "900 K": [0.5, 0.49, 0.49, null]}, "seebeck_mass_in_electron_masses": {"300 K": [0.53, 0.53, 0.52, null], "600 K": [0.52, 0.52, 0.52, null], "900 K": [0.52, 0.52, 0.51, null]}, "highest_power_factor_over_relaxation_time_1e10_W_per_m_K2_s": {"300 K": 3.2, "600 K": 9.0, "900 K": 16}, "doping_at_that_power_factor_per_cm3": {"300 K": 4e+19, "600 K": 1e+20, "900 K": 2e+20}, "seebeck_coefficient_at_that_power_factor_microvolt_per_K": {"300 K": -127, "600 K": -121, "900 K": -110}, "gap_of_these_bands_eV": 0.27}, "ground_state": {"method": "r²SCAN", "program": "dft", "energy_above_hull_meV_per_atom": 0, "magnetic_order": "none"}, "notes_on_the_results": {"notes": ["The undoped crystal's own electrons and holes change the coefficient by 10 μV/K or more up to 10¹⁸ per cm³ at 300 K, up to 10¹⁹ at 600 K and up to 10²⁰ at 900 K, and the second set's often at heavier doping and lower temperature too. Those values hang on the gap, and on giving electrons and holes the same relaxation time. r²SCAN usually makes a gap too narrow. HSE06 gives these bands a gap of 0.49 eV.", "The bands have a gap of 0.27 eV, against a gap of 0.29 eV without spin–orbit coupling.", "Within 0.3 eV of their bottom, the conduction bands have minima at Γ (one valley).", "A null Seebeck coefficient at one doping is where the Fermi level would lie over 0.5 eV beyond the gap, which wasn't calculated.", "The remaining notes are on the crystal's structure and ground state.", "In r²SCAN, a gap as narrow as this crystal's is often half the real one, or less."]}, "run_times": {"this_property": ["r²SCAN+SOC single point with band energies, 3 runs (10 atoms, 5×5×5 k-mesh): from 12 s (bands at 46 k-points) to 23 s (bands at 155 k-points) on 16 vCPUs (AMD EPYC), summing to 57 s.", "BoltzTraP2, band interpolation and Boltzmann transport (10 atoms, 11 bands, 316 irreducible k-points): 6 s on 4 vCPUs (Intel Xeon).", "BoltzTraP2, band interpolation and search for valleys (10 atoms, 11 bands, 316 irreducible k-points): 3 s on 4 vCPUs (Intel Xeon).", "Together these used 16 vCPU-minutes."]}}